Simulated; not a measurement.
{"material": "amorphous Ge₃₈In₉Se₅₃", "nominal_atomic_percent": {"Ge": 38.0, "In": 9.0, "Se": 53.0}, "how_its_cells_were_made": "A learned potential (a NEP) cooled 6 melts of about 99 atoms (starting temperature 1200 K) at 0.7 to 2.1 K/ps, under 0.3 GPa, and another, PET-MAD, annealed them. VASP, in r²SCAN+rVV10 without spin, then relaxed each glass's atoms and volume at 0 K. The melts were cooled under a load, which was chosen to bring six trial glasses near their measured densities. So fast a quench leaves more disorder than a real glass has, and the composition may really crystallise or unmix.", "cell": "Number 4 of 6. One cell's values scatter about the glass's.", "atoms_in_the_cell": {"Ge": 38, "In": 10, "Se": 53}, "structure": {"method": "A learned potential's quench, last relaxed in r²SCAN+rVV10 by our DFT code.", "cubic_cell_side_angstrom": 13.88, "positions_angstrom": {"Ge": [[3.45, 2.17, 10.82], [1.97, 7.22, 10.28], [1.64, 11.51, 3.33], [9.02, 11.49, 7.62], [5.45, 5.12, 1.48], [0.18, 3.88, 9.32], [13.01, 5.07, 11.7], [9.81, 9.01, 1.89], [2.34, 0.34, 8.98], [4.53, 0.54, 7.72], [12.16, 12.49, 5.63], [8.11, 6.66, 6.87], [5.94, 9.65, 9.09], [11.83, 5.7, 3.26], [11.51, 11.05, 11.19], [5.81, 2.57, 13.62], [6.53, 7.96, 10.86], [0.45, 6.5, 3.83], [5.45, 6.88, 4.46], [6.2, 4.43, 8.73], [12.6, 1.25, 4.77], [3.44, 11.04, 6.65], [8.42, 11.16, 13.11], [6.73, 12.71, 0.33], [9.63, 6.59, 9.74], [8.18, 8.82, 12.5], [0.09, 10.53, 13.67], [11.34, 6.32, 13.36], [2.65, 0.6, 4.73], [0.77, 2.07, 1.72], [1.43, 12.5, 11.16], [2.61, 4.37, 13.07], [9.81, 3.42, 12.42], [9.17, 8.98, 4.39], [11.32, 2.52, 1.51], [12.08, 7.26, 8.06], [13.45, 8.65, 4.93], [9.32, 0.15, 2.41]], "In": [[6.2, 0.16, 3.67], [12.93, 11.23, 7.85], [9.39, 0.27, 13.51], [8.01, 3.57, 4.32], [8.41, 0.27, 7.88], [2.12, 7.02, 1.82], [3.26, 13.3, 0.45], [2.21, 3.84, 6.47], [4.12, 10.2, 12.12], [10.8, 3.26, 7.14]], "Se": [[13.28, 7.17, 10.33], [1.61, 12.38, 7.33], [13.21, 4.13, 1.35], [4.65, 0.56, 12.37], [0.8, 1.92, 7.78], [1.39, 2.56, 12.18], [10.62, 10.13, 8.92], [1.54, 9.97, 11.61], [4.35, 2.24, 6.0], [3.79, 9.19, 8.15], [13.05, 12.77, 10.12], [7.35, 9.8, 7.17], [7.6, 2.01, 2.1], [2.39, 4.95, 9.06], [10.75, 3.17, 4.49], [9.41, 12.5, 11.33], [13.09, 10.85, 3.94], [7.46, 5.77, 10.69], [11.54, 1.83, 12.84], [1.75, 9.82, 1.47], [0.19, 8.77, 7.3], [9.47, 4.98, 0.28], [7.57, 12.1, 2.59], [5.26, 12.58, 6.3], [7.86, 2.14, 12.01], [3.07, 4.18, 1.5], [8.14, 6.54, 4.21], [12.88, 4.91, 7.25], [4.74, 11.14, 0.62], [9.93, 11.56, 5.34], [2.29, 6.17, 5.33], [7.86, 8.05, 0.85], [2.95, 9.89, 4.65], [10.71, 4.41, 10.43], [11.2, 7.73, 5.15], [4.64, 4.24, 11.84], [10.84, 1.02, 8.36], [4.7, 7.49, 1.96], [5.67, 11.54, 10.48], [12.68, 0.49, 2.37], [1.49, 6.45, 12.88], [3.96, 0.91, 2.55], [10.38, 10.99, 0.67], [6.32, 1.02, 9.19], [0.77, 13.04, 13.63], [8.28, 4.12, 7.2], [10.33, 8.03, 11.79], [1.06, 2.51, 4.21], [11.91, 7.71, 1.39], [5.67, 6.36, 7.32], [7.97, 0.98, 5.37], [5.42, 4.43, 3.92], [4.6, 7.65, 12.15]]}}, "density": {"method": "The volume that VASP's r²SCAN+rVV10 gave after the learned potential's quench.", "known_error": "It was about 4% under the measured density in 32 chalcogenide glasses and films.", "g_per_cm3": 5.03}, "thermal_conductivity": {"method": "Calculated by the harmonic theory of Allen and Feldman, in r²SCAN+rVV10 without spin, by our plane-wave PAW DFT code. That relaxed the cell's atoms again at its volume, to 0.003 eV/Å, and found its force constants by perturbation theory, at 300 eV and Γ. They were interpolated to 4×4×4 wavevectors, with the long-ranged forces of the Born charges. A mode's diffusivity sums its couplings to the others by the heat flux, and we gave that sum's delta function a Gaussian's standard deviation of 0.41 meV, which is four spacings of the lower half of the modes. The modes have Bose–Einstein statistics, and the structure is frozen at every temperature. Anharmonicity, the long free paths of sound waves, any electrons' heat and a film's interfaces are left out.", "known_error": "It usually reads low, and it failed its check on changes. For about 35 chalcogenide glasses and films at room temperature, it gave a median of about 0.75 of the measured value, and 0.6 to 1.15 for eight in ten. Most bulk selenides read about 0.7, as did Ge₂Sb₂Te₅, the best-measured film, while one laboratory's films and two Te-rich glasses mostly read high. It followed the changes among bulk Ge–Ga–Se glasses, but among like tellurides it did worse than assuming none. Other temperatures are unchecked, and many such glasses soften or crystallise below 600 K.", "at_300_k_w_per_m_k": 0.214, "along_x_y_and_z_at_300_k_w_per_m_k": [0.218, 0.21, 0.215], "by_temperature_w_per_m_k": {"100 K": 0.188, "150 K": 0.203, "200 K": 0.209, "250 K": 0.213, "300 K": 0.214, "400 K": 0.216, "500 K": 0.217, "600 K": 0.217}}, "dielectric_response": {"method": "Perturbation theory in r²SCAN+rVV10 by our DFT code, on one shifted k-point, with the ions' part from the harmonic modes at Γ. One soft mode can dominate that part in a cell.", "known_error": "These weren't checked against measurements, and defect levels in a quenched cell's gap can inflate them. In 99 chalcogenide cells the electronic constant was a median 6% above that of a method in VASP, and the static one 9%. In this cell, the program warned that the k-points may be too few for this response.", "electronic_dielectric_constant": 12.1, "static_dielectric_constant": 27.1, "mean_born_charges_e": {"Ge": 2.21, "In": 3.21, "Se": -2.19}}, "notes_on_the_results": {"remarks": ["1 of the 6 melts showed Bragg peaks at first, and ended amorphous only when cooled again, faster."]}, "run_times": ["r²SCAN+rVV10 relaxation, perturbation theory with a field and Allen–Feldman sums in our DFT code (101 atoms): 940 s on 16 vCPUs (AMD EPYC)."]}